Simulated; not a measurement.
{"material": "amorphous SiO₂/largely crystalline HfO₂ with an oxide layer of 75% Ta and 25% Sc", "family": "dipole layers between amorphous silica and largely crystalline hafnia", "design": {"dopant": "Sc", "codopant": "Ta", "share": 75}, "added_cations_1e14_per_cm2": {"Sc": 1.81, "Ta": 5.44}, "method": "Learned potentials made this structure. NEP89 quenched the two films, and PET-MAD relaxed them, and then, with every mass set to 25 u, melted the middle of the stack at 5000 K, held it at 3200 K for 4.5 ps, cooled it to 1400 K in 9 ps and then to 100 K, and relaxed it. r²SCAN at 500 eV (PAW, Γ point, dipole correction) then relaxed it for up to 12 steps, towards 0.12 eV/Å. Atoms tagged 0 stayed where the potentials put them, and those tagged 2 moved as one body. The undoped stacks' and crystalline oxides' values were calculated beforehand in the DFT code, with the same PAW files. A threshold shift is the vacuum step of a blank, which is the same stack with a layer of HfO₂, less this stack's.", "check_against_measurements": "This method missed its check: for six elements, differences between mean shifts were 0.32 V off, where 0.25 was allowed and predicting no change gives 0.44. That supports a large change's direction, and not its size. The other quantities are unchecked. Measured with Sc alone, in other stacks: −0.05 V for a whole film of its oxide, with fixed charge taken out (Adachi et al., ECS Transactions 11(4), 157, 2007).", "limits": "There is no silicon channel, gate metal or fixed charge, and the layer was put at the interface by hand. The potentials have no explicit long-range electrostatics. PET-MAD's energies favour large dipoles more than r²SCAN's do, so it probably exaggerates differences between layers. The slab's free faces can set its gap. The melt's height is fixed by an assumed volume for each oxide, which the added thickness mostly repeats.", "note": "This is one small glass. Its step scatters from glass to glass by 0.6 to 1.2 V, depending on the layer, so only the mean of many is a prediction. A state's shares are as the DFT code divides it among the atoms, and another division would give other shares.", "zero_of_the_shifts": "The blank only adds HfO₂ to HfO₂, which should shift nothing, yet its vacuum step lies 0.26 ± 0.05 V from that of the stack with no layer, for an unknown cause. So the zero of these shifts is unsure by about that much, and those from the blank were mostly more negative than the measured ones. This layer's mean shift is negative from the blank and positive from the stack with no layer, so the calculation doesn't show which way it moves a threshold.", "threshold_shift_of_all_cells_V": {"mean": -0.075, "standard_error": 0.071, "cells": 124, "mean_from_the_stack_with_no_layer": 0.193}, "r2SCAN": {"vacuum_step_hafnia_less_silica_eV": -1.493, "slab_gap_eV": 3.864, "highest_filled_state_shares": {"O": 0.95, "Si": 0.0, "Hf": 0.04, "Sc": 0.0, "Ta": 0.0}, "lowest_empty_state_shares": {"O": 0.33, "Si": 0.0, "Hf": 0.11, "Sc": 0.09, "Ta": 0.46}, "threshold_shift_V": -0.43, "largest_force_left_eV_per_angstrom": 0.037, "dopants": {"Sc": {"effective_coordination_number": 4.74, "oxygen_bond_angstrom": 2.084, "share_of_its_oxygens_on_Si": 0.12, "share_of_its_oxygens_on_Hf": 0.5}, "Ta": {"effective_coordination_number": 5.18, "oxygen_bond_angstrom": 1.948, "share_of_its_oxygens_on_Si": 0.2, "share_of_its_oxygens_on_Hf": 0.6}}, "Si_O_Si_bridges": 46, "oxygens_on_one_Si": 5, "O_O_bonds": 0}, "structure_from_the_learned_potentials": {"cell_angstrom": [10.5, 10.5, 29.0], "elements": "O O O O O Si O Si O O O O Si O Si O Si O Si O O O O Si O Si Si Si O Si O O O Si O Si Si O Si Si O O Si O O Si O Si O O O O O O O Si Si O O O O Si O O O O O O Si O O Si O O O O Hf O Hf Hf Hf Hf O O O O O O O Hf O O O O O O Hf O Hf Hf O O O O O O Hf O O O O Hf O Hf O O O Hf O Hf O O O O Hf O O O O O Hf Hf Hf O O Hf Hf O O Hf O Hf Hf Hf O Sc O O O Sc O O O Ta Ta Ta O O O Ta O O Ta O O O Ta O O O", "tags": "11101000101010011001111111101001000111111101001000110011101000000100001011211122222121222121112122121111212211212121222222112212221211111211211211111111111111111111111111", "positions_angstrom": [[4.06, 2.029, 9.857], [2.625, 7.805, 9.765], [5.018, 6.961, 10.365], [7.817, 4.798, 7.785], [0.352, 4.354, 11.835], [1.522, 1.25, 6.034], [5.402, 3.393, 7.528], [4.64, 0.647, 6.165], [6.926, 7.504, 12.251], [2.52, 8.545, 5.214], [4.018, 4.651, 9.56], [1.077, 5.396, 6.515], [4.353, 0.576, 9.201], [9.558, 6.74, 7.746], [8.636, 4.002, 6.629], [9.608, 0.936, 9.229], [3.188, 7.611, 11.303], [3.071, 0.876, 5.92], [10.462, 2.067, 8.387], [4.13, 8.76, 12.05], [1.822, 7.979, 12.144], [7.612, 6.86, 9.556], [4.063, 1.013, 12.244], [9.661, 5.386, 11.52], [10.394, 1.671, 11.636], [0.276, 8.322, 12.098], [4.884, 10.159, 11.841], [1.106, 8.886, 5.931], [8.401, 4.904, 12.439], [4.436, 5.568, 5.533], [0.708, 10.421, 5.471], [0.673, 2.978, 9.538], [4.964, 9.688, 5.532], [10.241, 6.297, 6.327], [1.336, 2.779, 5.428], [7.342, 0.822, 12.675], [4.573, 5.271, 10.945], [8.217, 0.304, 11.437], [3.792, 2.393, 11.429], [9.688, 0.462, 10.803], [3.391, 6.041, 11.813], [9.41, 5.124, 9.929], [2.011, 4.146, 6.061], [10.415, 9.519, 11.04], [1.316, 8.785, 7.558], [4.153, 4.334, 8.013], [2.26, 2.734, 11.677], [5.995, 3.208, 6.004], [0.04, 7.7, 5.549], [4.352, 5.691, 7.154], [9.953, 6.948, 11.812], [8.084, 0.89, 14.118], [7.597, 3.036, 5.898], [9.241, 5.176, 5.659], [2.962, 10.258, 9.064], [0.777, 2.954, 11.151], [6.593, 6.835, 10.831], [9.753, 3.099, 7.37], [5.4, 4.762, 16.372], [5.626, 4.54, 5.139], [3.855, 8.33, 7.453], [4.02, 8.399, 5.823], [4.667, 7.1, 5.087], [5.421, 1.825, 5.4], [1.115, 1.322, 7.579], [5.314, 10.299, 10.271], [2.792, 3.655, 7.414], [5.012, 0.698, 7.749], [2.661, 8.774, 8.475], [3.067, 4.83, 5.019], [6.284, 5.175, 11.106], [8.626, 5.834, 8.714], [7.224, 6.734, 15.925], [4.352, 2.791, 18.971], [2.234, 2.038, 23.98], [0.843, 5.992, 18.188], [3.895, 9.21, 19.793], [6.236, 1.727, 16.425], [7.483, 8.435, 23.553], [2.232, 5.849, 22.458], [0.483, 8.436, 23.555], [0.483, 3.185, 23.555], [7.484, 6.962, 22.165], [6.932, 5.39, 18.16], [0.482, 9.687, 21.971], [2.633, 1.601, 16.799], [0.484, 1.714, 22.165], [5.734, 7.29, 23.979], [0.484, 4.437, 21.972], [7.219, 3.881, 16.641], [9.231, 9.729, 23.926], [7.193, 9.269, 15.68], [7.222, 2.866, 18.672], [2.259, 0.268, 20.335], [9.232, 2.038, 23.979], [9.518, 3.303, 19.656], [3.984, 8.435, 23.556], [7.482, 1.712, 22.165], [5.696, 1.397, 18.485], [5.732, 5.849, 22.457], [5.728, 5.237, 20.386], [0.388, 4.062, 14.873], [5.646, 8.444, 20.315], [9.328, 8.637, 18.911], [2.233, 7.288, 23.981], [9.118, 0.319, 20.322], [5.732, 0.6, 22.454], [9.233, 7.288, 23.98], [4.051, 0.225, 18.497], [2.03, 3.306, 19.803], [3.981, 4.435, 21.974], [0.4, 9.627, 19.798], [7.482, 9.686, 21.969], [2.446, 7.22, 17.542], [3.981, 9.685, 21.972], [2.257, 5.744, 20.404], [2.23, 9.73, 23.929], [2.232, 0.6, 22.456], [0.483, 6.963, 22.166], [9.233, 0.6, 22.454], [5.733, 2.039, 23.98], [5.732, 4.481, 23.931], [6.039, 0.514, 20.255], [9.046, 4.657, 16.935], [7.483, 3.184, 23.555], [3.983, 1.713, 22.166], [10.015, 7.083, 16.052], [3.982, 6.961, 22.169], [7.481, 4.436, 21.972], [2.23, 4.48, 23.932], [7.627, 4.573, 19.845], [9.233, 5.849, 22.456], [7.331, 9.331, 19.811], [7.329, 3.715, 14.636], [6.799, 2.311, 12.347], [2.448, 1.647, 18.744], [3.854, 4.573, 19.829], [9.232, 4.478, 23.928], [4.728, 7.178, 15.649], [9.13, 1.632, 18.696], [5.733, 9.73, 23.928], [0.543, 4.734, 19.774], [8.492, 8.083, 16.898], [3.983, 3.184, 23.556], [1.089, 3.576, 17.22], [3.965, 5.241, 15.057], [2.155, 5.992, 15.925], [9.225, 5.727, 20.322], [1.965, 8.414, 19.261], [6.305, 7.42, 14.255], [6.908, 7.958, 18.182], [0.988, 0.906, 14.837], [6.157, 10.212, 12.853], [0.556, 9.65, 15.245], [7.704, 0.601, 15.942], [5.603, 6.678, 17.342], [4.268, 8.077, 18.053], [5.588, 5.513, 13.707], [8.883, 1.932, 16.69], [6.744, 4.147, 12.932], [10.477, 8.884, 13.624], [7.508, 0.184, 18.131], [0.229, 5.255, 16.328], [9.523, 9.874, 16.293], [4.62, 3.739, 11.892], [3.092, 3.448, 14.797], [1.643, 2.659, 15.581], [1.811, 8.82, 16.297], [0.487, 0.761, 18.545], [3.917, 5.733, 18.174]]}, "structure_after_r2SCAN": {"cell_angstrom": [10.5, 10.5, 29.0], "elements": "O O O O O Si O Si O O O O Si O Si O Si O Si O O O O Si O Si Si Si O Si O O O Si O Si Si O Si Si O O Si O O Si O Si O O O O O O O Si Si O O O O Si O O O O O O Si O O Si O O O O Hf O Hf Hf Hf Hf O O O O O O O Hf O O O O O O Hf O Hf Hf O O O O O O Hf O O O O Hf O Hf O O O Hf O Hf O O O O Hf O O O O O Hf Hf Hf O O Hf Hf O O Hf O Hf Hf Hf O Sc O O O Sc O O O Ta Ta Ta O O O Ta O O Ta O O O Ta O O O", "tags": "11101000101010011001111111101001000111111101001000110011101000000100001011211122222121222121112122121111212211212121222222112212221211111211211211111111111111111111111111", "positions_angstrom": [[4.085, 1.996, 9.852], [2.652, 7.782, 9.747], [4.986, 6.944, 10.36], [7.817, 4.798, 7.785], [0.353, 4.258, 11.793], [1.522, 1.25, 6.034], [5.402, 3.393, 7.528], [4.64, 0.647, 6.165], [6.969, 7.48, 12.133], [2.52, 8.545, 5.214], [3.979, 4.628, 9.557], [1.077, 5.396, 6.515], [4.351, 0.547, 9.189], [9.558, 6.74, 7.746], [8.636, 4.002, 6.629], [9.61, 0.909, 9.164], [3.264, 7.554, 11.268], [3.071, 0.876, 5.92], [10.462, 2.067, 8.387], [4.175, 8.705, 12.065], [1.883, 7.918, 12.107], [7.609, 6.877, 9.49], [4.078, 0.949, 12.229], [9.699, 5.31, 11.443], [10.457, 1.534, 11.567], [0.34, 8.24, 11.938], [4.906, 10.106, 11.81], [1.106, 8.886, 5.931], [8.424, 4.884, 12.353], [4.436, 5.568, 5.533], [0.708, 10.421, 5.471], [0.701, 2.948, 9.53], [4.964, 9.688, 5.532], [10.241, 6.297, 6.327], [1.336, 2.779, 5.428], [7.425, 0.734, 12.47], [4.593, 5.215, 10.924], [8.299, 0.092, 11.294], [3.813, 2.331, 11.42], [9.765, 0.341, 10.689], [3.438, 5.98, 11.828], [9.401, 5.049, 9.872], [2.011, 4.146, 6.061], [10.544, 9.415, 10.835], [1.316, 8.785, 7.558], [4.153, 4.334, 8.013], [2.289, 2.687, 11.675], [5.995, 3.208, 6.004], [0.04, 7.7, 5.549], [4.352, 5.691, 7.154], [10.032, 6.867, 11.657], [8.201, 0.805, 13.89], [7.597, 3.036, 5.898], [9.241, 5.176, 5.659], [2.945, 10.257, 9.065], [0.802, 2.861, 11.133], [6.586, 6.811, 10.744], [9.753, 3.099, 7.37], [5.458, 4.589, 16.088], [5.626, 4.54, 5.139], [3.855, 8.33, 7.453], [4.02, 8.399, 5.823], [4.667, 7.1, 5.087], [5.421, 1.825, 5.4], [1.115, 1.322, 7.579], [5.303, 10.233, 10.233], [2.792, 3.655, 7.414], [5.012, 0.698, 7.749], [2.661, 8.774, 8.475], [3.067, 4.83, 5.019], [6.302, 5.136, 10.943], [8.626, 5.834, 8.714], [7.267, 6.544, 15.678], [4.388, 2.577, 18.68], [2.268, 1.822, 23.664], [0.891, 5.782, 17.866], [3.929, 9.005, 19.495], [6.25, 1.501, 16.132], [7.518, 8.219, 23.237], [2.266, 5.633, 22.142], [0.518, 8.22, 23.24], [0.518, 2.969, 23.239], [7.518, 6.746, 21.849], [7.008, 5.195, 17.88], [0.517, 9.471, 21.655], [2.734, 1.422, 16.498], [0.518, 1.498, 21.85], [5.769, 7.074, 23.663], [0.518, 4.221, 21.657], [7.262, 3.677, 16.385], [9.266, 9.513, 23.611], [7.261, 9.06, 15.36], [7.246, 2.654, 18.396], [2.294, 0.063, 20.026], [9.267, 1.822, 23.663], [9.561, 3.104, 19.321], [4.018, 8.219, 23.241], [7.517, 1.497, 21.849], [5.719, 1.187, 18.175], [5.767, 5.633, 22.141], [5.758, 5.033, 20.074], [0.484, 3.865, 14.558], [5.685, 8.25, 20.025], [9.375, 8.433, 18.611], [2.267, 7.073, 23.666], [9.161, 0.116, 20.015], [5.767, 0.384, 22.139], [9.268, 7.072, 23.665], [4.089, 0.007, 18.188], [2.061, 3.105, 19.474], [4.016, 4.219, 21.658], [0.443, 9.428, 19.488], [7.517, 9.47, 21.654], [2.493, 7.026, 17.238], [4.016, 9.469, 21.656], [2.294, 5.538, 20.087], [2.265, 9.514, 23.614], [2.267, 0.384, 22.14], [0.518, 6.747, 21.85], [9.268, 0.384, 22.138], [5.767, 1.823, 23.664], [5.767, 4.265, 23.616], [6.073, 0.306, 19.946], [9.093, 4.459, 16.576], [7.517, 2.969, 23.24], [4.018, 1.497, 21.851], [10.071, 6.897, 15.762], [4.017, 6.746, 21.853], [7.515, 4.22, 21.656], [2.264, 4.264, 23.616], [7.67, 4.361, 19.548], [9.268, 5.633, 22.141], [7.359, 9.127, 19.512], [7.32, 3.481, 14.395], [6.91, 2.205, 12.037], [2.493, 1.441, 18.435], [3.89, 4.364, 19.516], [9.267, 4.262, 23.613], [4.757, 7.023, 15.414], [9.168, 1.423, 18.398], [5.768, 9.515, 23.613], [0.584, 4.535, 19.458], [8.553, 7.884, 16.625], [4.018, 2.968, 23.241], [1.153, 3.39, 16.904], [4.019, 5.086, 14.752], [2.216, 5.803, 15.619], [9.265, 5.518, 20.012], [1.99, 8.216, 18.951], [6.35, 7.359, 14.091], [6.946, 7.766, 17.892], [1.046, 0.753, 14.582], [6.214, 10.18, 12.756], [0.598, 9.509, 15.019], [7.743, 0.407, 15.671], [5.648, 6.477, 17.073], [4.309, 7.859, 17.801], [5.678, 5.414, 13.503], [8.894, 1.762, 16.417], [6.79, 4.028, 12.728], [10.419, 8.812, 13.416], [7.544, -0.019, 17.83], [0.284, 5.059, 16.009], [9.555, 9.704, 16.056], [4.682, 3.667, 11.848], [3.216, 3.262, 14.504], [1.751, 2.488, 15.278], [1.865, 8.645, 16.029], [0.529, 0.557, 18.224], [3.956, 5.516, 17.864]]}, "run_times": ["melt and quench of 2 cells with the learned potential PET-MAD, 64 runs (170 atoms): 2,195 to 5,505 s each on 4 vCPUs (AMD EPYC, Intel Xeon).", "r²SCAN relaxation, 126 runs (170 atoms): 146 to 971 s each on 16 vCPUs (AMD EPYC, Intel Xeon).", "HSE06 single point, 4 runs (170 atoms): 446 to 531 s each on 16 vCPUs (AMD EPYC)."]}